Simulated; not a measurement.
{"formula": "C16H32CoN2O16P4", "space_group": "P-1", "property": "orbital make-up of the electronic states", "method": {"name": "r²SCAN+rVV10, with Löwdin's projections of the states", "program": "our DFT code", "known_error": "In our tests on 61 crystals, our DFT code and VASP agreed within 0.05 eV on a centre and 1 point on a share nine times in ten, but another choice of orbitals often changes a share by 10 to 60% of itself, and typically moves a centre by 0.1 eV, or by 0.3 for an early metal's d and 0.7 for a metal's p."}, "notes": ["Our DFT code projects the states on free atoms' orbitals, made orthogonal by Löwdin's method, and our own script averages over energy, so counts and shares are approximate.", "A shell's centre is the mean energy of the middle 80% of its filled states, over all its element's atoms, and its marks are the means around their 10% and 90% points. Its count includes its share of the bonds, so a formally empty shell has one too.", "Energies are from the valence-band top, and states are counted down to −12 eV. A shell may have gaps between its marks, so its centre is a mean and needn't be a level. Weight in a distant band can pull a mark far out, and the centre too.", "The shares of the highest filled and the lowest empty state are means over any states that are degenerate with them. Those within 0.3 eV can differ, since a flatter band nearby can outweigh that state.", "The rest of the states lies in shells that aren't named, such as most elements' outer s, or in no orbital, as between the atoms. Most metals' empty p shells aren't projected on, so their neighbours' counts and shares take in part of that weight.", "The remaining notes are on the crystal's structure and ground state.", "Without a U, the gap in r²SCAN+rVV10 of a compound with moments on an open d shell can be several times too narrow.", "r²SCAN+rVV10 can choose the wrong magnetic order, or give one to a crystal that really has none."], "caution": "Some of these results are doubtful; see the notes after them.", "structure": {"cell": {"a": 7.213, "b": 7.599, "c": 13.131, "alpha": 82.96, "beta": 75.68, "gamma": 73.53}, "sites": [["N", "2i", 0.1271, 0.7123, 0.237], ["H", "2i", -0.0044, 0.2834, 0.3486], ["H", "2i", 0.023, 0.8094, 0.2049], ["H", "2i", 0.0944, 0.5206, 0.8746], ["H", "2i", 0.1274, 0.5867, 0.2126], ["H", "2i", 0.1765, 0.9563, 0.7128], ["H", "2i", 0.24, 0.0744, 0.4405], ["H", "2i", 0.2482, 0.6638, 0.9622], ["H", "2i", 0.264, 0.7369, 0.2017], ["H", "2i", 0.2998, 0.5012, 0.5511], ["H", "2i", 0.3103, 0.1234, 0.6816], ["H", "2i", 0.351, 0.9543, 0.5918], ["H", "2i", 0.3782, 0.7861, 0.9798], ["H", "2i", 0.3617, 0.3755, 0.2941], ["H", "2i", 0.4068, -0.007, 0.199], ["H", "2i", 0.4835, 0.3651, 0.3959], ["H", "2i", 0.5088, 0.5275, 0.2882], ["Co", "1a", 0, 0, 0], ["C", "2i", 0.0286, 0.7167, 0.5666], ["C", "2i", 0.0894, 0.7155, 0.3516], ["C", "2i", 0.0826, 0.1656, 0.5941], ["C", "2i", 0.1093, 0.1668, 0.4851], ["C", "2i", 0.1954, 0.5971, 0.5104], ["C", "2i", 0.2292, 0.5937, 0.4015], ["C", "2i", 0.2373, 0.0435, 0.6482], ["C", "2i", 0.405, 0.459, 0.3415], ["P", "2i", 0.1966, 0.2087, 0.1338], ["P", "2i", 0.31, 0.2573, 0.9054], ["O", "2i", 0.0709, 0.0872, 0.1249], ["O", "2i", 0.089, 0.4043, 0.1601], ["O", "2i", 0.1585, 0.1628, 0.8973], ["O", "2i", 0.2265, 0.4715, 0.8999], ["O", "2i", 0.2456, 0.7689, 0.999], ["O", "2i", 0.3349, 0.128, 0.2114], ["O", "2i", 0.3573, 0.2124, 0.0217], ["O", "2i", 0.4918, 0.7969, 0.1694]], "relaxed_in": "r²SCAN+rVV10", "starting_structure": "a measured one from the Crystallography Open Database"}, "values": {"filled_shells": {"N 2p": {"electrons_per_atom": 3.9, "centre_eV": -8.75, "lower_mark_eV": -10.6, "upper_mark_eV": -5.6}, "H 1s": {"electrons_per_atom": 0.5, "centre_eV": -6.81, "lower_mark_eV": -10.2, "upper_mark_eV": -3.9}, "Co 3d": {"electrons_per_atom": 7.2, "centre_eV": -1.8, "lower_mark_eV": -5.3, "upper_mark_eV": 0.0}, "C 2p": {"electrons_per_atom": 2.9, "centre_eV": -5.26, "lower_mark_eV": -9.3, "upper_mark_eV": -1.7}, "P 3p": {"electrons_per_atom": 1.1, "centre_eV": -7.32, "lower_mark_eV": -10.1, "upper_mark_eV": -4.2}, "O 2p": {"electrons_per_atom": 4.9, "centre_eV": -5.17, "lower_mark_eV": -9.1, "upper_mark_eV": -2.9}}, "shares_within_0.3_eV_of_the_valence_band_top_percent": {"Co 3d": 92, "O 2p": 7, "the rest": 1}, "shares_within_0.3_eV_of_the_conduction_band_bottom_percent": {"Co 3d": 95, "O 2p": 4, "P 3p": 1, "the rest": 1}, "shares_of_the_highest_filled_state_percent": {"Co 3d": 91, "O 2p": 7, "the rest": 1}, "shares_of_the_lowest_empty_state_percent": {"Co 3d": 95, "O 2p": 3, "P 3p": 1, "the rest": 1}, "other_spins_edge_below_the_valence_band_top_eV": 1.04, "other_spins_edge_above_the_conduction_band_bottom_eV": 1.4, "top_and_bottom_have_opposite_spins": false}, "ground_state": {"method": "r²SCAN+rVV10", "program": "our DFT code", "energy_above_hull_meV_per_atom": 71, "magnetic_order": "ferromagnetic", "kind_of_order_is_decided_in_this_method": false}, "notes_on_the_results": {"notes": ["What a shell has below the lowest energy that is counted, as in the 2s bands of N, O and F, is left out, so its count can be short. That limit may run through a band here, so the marks and centres of N 2p, H 1s and P 3p may depend on it.", "The remaining notes are on the crystal's structure and ground state.", "The magnetic order is undecided, since the lowest states are too close to rank with confidence. The spins lie 7.2 Å or more apart and hardly couple, so they would be paramagnetic at all but the lowest temperatures."]}, "run_times": {"this_property": ["Our DFT code, r²SCAN+rVV10 single point with density of states (71 atoms, 48 k-points, 360-point k-mesh for the density of states, spin-polarised): 6.5 min on 16 vCPUs (AMD EPYC)."]}}